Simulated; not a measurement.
{"material": "Fm-3m TiN(100) on I-4 Ni₃P(110)", "family": "joints between two conductors", "design": {"substrate": "Ni3P", "film": "TiN", "fit": 1}, "method": "One abrupt interface between two stoichiometric slabs in vacuum, at 0 K, with the film strained to the substrate. Indices are on the axes of each space group's standard setting. Each crystal was relaxed beforehand in r²SCAN+rVV10 in VASP. The learned potential PET-MAD ranked its faces and endings, and with D3 chose the arrangement, and but for magnetic metals and some other magnets set the film's thinning and inner displacements and each slab's far face, which DFT holds as they are. r²SCAN+rVV10 in our DFT code (PAW, 480 eV, dipole correction) relaxed up to 6 Å on each side of the interface, and the same atoms of each slab alone, for up to three pairs of endings. The values are those of the pair with the highest work of separation less the cost of its two cuts, which is the potential's less what the bare slabs gain in DFT.", "check_against_measurements": {"summary": "The works were compared with published values for 30 pairs. The 6 pairs of solid elements, whose values rest on estimated surface energies, were 0.27 J/m² off (root mean square), but the 24 of a metal on a carbide, nitride or boride, mostly measured as liquid drops and then raised by 28% (the median by which the solid metals' calculated surface energies exceed their liquids' measured surface tensions), were 1.3 J/m² too high on average, and their differences hardly beat predicting none (1.15 against 1.26 J/m²). The work functions of 41 faces, nearly all of elements, were 0.31 eV off, and 0.11 eV too low on average. Works between other compounds, and the distance, are unchecked. About a fifth of the library was added after this comparison: most of its magnets, ordered alloys and semimetals, every crystal of over 24 atoms, and those with Pr, Nd or a noble gas.", "properties": {"work of separation": {"bar": "missed, with an error in a change of 1.18 J/m², against a bar of 0.45 and 1.44 for predicting no change", "least_change_taken_as_resolved": "1.45 J/m²"}, "contact potential": {"bar": "missed, with an error in a change of 0.41 eV, against a bar of 0.30 and 0.82 for predicting no change", "least_change_taken_as_resolved": "0.45 eV"}}}, "warnings": ["Nothing tests how far the two crystals would react in time, or whether this interface could be grown. Other faces, endings or oxygen contents can give very different values."], "substrate": {"formula": "Ni3P", "space_group": "I-4", "lattice_lengths_A": [8.844, 8.844, 4.317], "face": "(110)", "cells_in_the_ending": 1, "outer_planes_before_relaxing": "Ni₂, NiP at 0.4 Å, P at 1.0 Å, Ni at 1.3 Å", "on_the_relaxed_bare_face": "each element's outermost atom lies at a depth of 0.0 Å for Ni and 0.2 Å for P", "bare_work_function_eV": 4.89}, "film": {"formula": "TiN", "space_group": "Fm-3m", "lattice_lengths_A": [4.233, 4.233, 4.233], "face": "(100)", "cells_in_the_ending": 1, "outer_planes_before_relaxing": "TiN, TiN at 2.1 Å", "on_the_relaxed_bare_face": "each element's outermost atom lies at a depth of 0.0 Å for N and 0.2 Å for Ti", "note": "The lattice lengths are the unstrained crystal's, and the bare levels the strained film's.", "bare_work_function_eV": 2.85}, "fit": "3 cells of TiN(100) on 1 of Ni₃P(110), with [001] along [001], in 27.0 Å² and 68 atoms; the film is strained by +2.0% and −1.5% in the plane and +0.1% along its normal", "values": {"work_of_separation_J_per_m2": 2.48, "shortest_distance_across_A": 1.96, "contact_potential_eV": -2.04}, "standard_errors": {}, "definitions": {"work_of_separation_J_per_m2": "The energy to part the interface into two relaxed slabs, with the film still strained.", "shortest_distance_across_A": "The shortest distance between an atom of the substrate and one of the film.", "contact_potential_eV": "The film's work function less the substrate's, on the bare faces that join."}, "search": ["the learned potential PET-MAD, with D3's dispersion, relaxed 32 placings, and has a work of separation of 2.61 J/m² for this one", "Ni₃P ends, before relaxing and in one cell of its face, in Ni₂, NiP at 0.4 Å, P at 1.0 Å, Ni at 1.3 Å", "TiN ends, before relaxing and in one cell of its face, in TiN, TiN at 2.1 Å"], "other_endings": [], "bonding": "shortest distance across 1.96 Å (N–Ni, the film's atom first); contacts within 1.17 times their covalent radii and 0.7 Å of both atoms' shortest: N–Ni 11.1 per nm² at 1.96–2.00 Å, Ti–Ni 7.4 per nm² at 2.50–3.12 Å, Ti–P 7.4 per nm² at 2.62–2.81 Å", "structure": {"cell_A": [[4.317, 0.0, 0.0], [2.158, 6.254, 0.0], [0.0, 0.0, 38.4]], "symbols": "Ni Ni P Ni P Ni Ni Ni Ni Ni Ni P Ni P Ni Ni Ni Ni P Ni P Ni Ni Ni Ni Ni Ni P Ni P Ni Ni Ti N Ti N Ti N Ti N Ti N Ti N Ti N Ti N Ti N Ti N Ti N Ti N Ti N Ti N Ti N Ti N Ti N Ti N", "substrate_atoms": 32, "positions_from_the_learned_potential_A": [[3.35, 5.36, 7.48], [4.34, 2.96, 7.53], [5.5, 4.74, 7.66], [3.26, 0.66, 7.76], [1.12, 1.2, 8.08], [2.26, 3.03, 8.56], [2.17, 5.59, 9.55], [4.3, 4.32, 9.61], [4.31, 1.93, 9.91], [2.14, 0.71, 10.04], [2.2, 3.34, 10.94], [5.31, 5.22, 11.27], [3.16, 5.62, 11.85], [1.16, 1.64, 11.81], [4.3, 3.45, 12.17], [3.34, 1.04, 12.23], [5.51, 5.21, 13.53], [2.14, 2.84, 13.53], [3.34, 4.64, 13.94], [0.98, 0.67, 13.9], [3.17, 1.06, 14.45], [4.33, 2.94, 14.85], [4.37, 5.62, 15.7], [2.2, 4.36, 15.85], [2.02, 1.99, 16.03], [4.29, 0.69, 16.29], [4.52, 3.57, 17.23], [3.18, 5.43, 17.54], [5.27, 5.89, 18.36], [3.24, 1.85, 17.77], [2.36, 3.67, 18.48], [1.04, 1.35, 18.43], [0.72, 1.54, 30.74], [2.88, 1.54, 30.92], [2.88, 1.54, 28.74], [0.72, 1.54, 28.76], [0.72, 1.54, 26.66], [2.88, 1.54, 26.63], [2.88, 1.54, 24.53], [0.72, 1.54, 24.54], [0.73, 1.53, 22.45], [2.88, 1.54, 22.41], [2.88, 1.54, 20.34], [0.73, 1.53, 20.36], [2.88, 3.62, 30.74], [5.04, 3.63, 30.92], [5.04, 3.62, 28.74], [2.88, 3.62, 28.76], [2.88, 3.63, 26.66], [5.04, 3.63, 26.63], [5.04, 3.63, 24.52], [2.88, 3.62, 24.54], [2.87, 3.63, 22.45], [5.03, 3.62, 22.4], [4.98, 3.63, 20.34], [2.87, 3.63, 20.36], [5.04, 5.71, 30.74], [2.88, 5.71, 30.92], [2.88, 5.71, 28.74], [5.04, 5.71, 28.76], [5.04, 5.71, 26.66], [2.88, 5.71, 26.63], [2.88, 5.71, 24.52], [5.04, 5.71, 24.54], [5.04, 5.71, 22.45], [2.88, 5.71, 22.4], [2.89, 5.7, 20.32], [5.04, 5.71, 20.33]], "relaxed_positions_A": [[3.35, 5.36, 7.48], [4.34, 2.96, 7.53], [5.5, 4.74, 7.66], [3.26, 0.66, 7.76], [1.12, 1.2, 8.08], [2.26, 3.03, 8.56], [2.17, 5.59, 9.55], [4.3, 4.32, 9.61], [4.31, 1.93, 9.91], [2.14, 0.71, 10.04], [2.2, 3.34, 10.94], [5.31, 5.22, 11.27], [3.16, 5.62, 11.85], [1.16, 1.64, 11.81], [4.3, 3.45, 12.17], [3.34, 1.04, 12.23], [5.51, 5.21, 13.54], [2.14, 2.84, 13.55], [3.33, 4.64, 13.96], [0.99, 0.67, 13.91], [3.17, 1.07, 14.46], [4.34, 2.95, 14.87], [4.37, 5.61, 15.71], [2.19, 4.37, 15.87], [2.02, 1.99, 16.04], [4.29, 0.68, 16.31], [4.53, 3.57, 17.27], [3.2, 5.43, 17.55], [5.27, 5.88, 18.38], [3.24, 1.84, 17.77], [2.38, 3.67, 18.51], [1.02, 1.35, 18.46], [0.73, 1.53, 30.78], [2.89, 1.53, 30.96], [2.89, 1.53, 28.78], [0.73, 1.53, 28.8], [0.73, 1.54, 26.7], [2.89, 1.53, 26.67], [2.89, 1.53, 24.57], [0.73, 1.53, 24.59], [0.74, 1.53, 22.49], [2.89, 1.53, 22.43], [2.91, 1.53, 20.35], [0.75, 1.53, 20.39], [2.89, 3.62, 30.78], [5.05, 3.62, 30.96], [5.05, 3.62, 28.78], [2.89, 3.62, 28.8], [2.89, 3.62, 26.7], [5.05, 3.62, 26.67], [5.05, 3.62, 24.56], [2.89, 3.62, 24.58], [2.88, 3.62, 22.48], [5.05, 3.62, 22.42], [5.0, 3.62, 20.35], [2.89, 3.62, 20.39], [5.05, 5.7, 30.78], [2.89, 5.7, 30.96], [2.89, 5.7, 28.78], [5.05, 5.7, 28.8], [5.05, 5.7, 26.7], [2.89, 5.7, 26.67], [2.89, 5.71, 24.57], [5.05, 5.7, 24.58], [5.05, 5.7, 22.49], [2.89, 5.7, 22.42], [2.91, 5.69, 20.33], [5.05, 5.7, 20.36]], "largest_force_eV_per_A": 0.028}, "run_times": ["structure search with the learned potential PET-MAD and D3 (68 atoms): 157 s on 16 vCPUs (AMD EPYC).", "r²SCAN+rVV10 relaxation of a slab in our DFT code, 3 runs (32 to 68 atoms): 30 to 152 s each on 16 vCPUs (AMD EPYC).", "r²SCAN+rVV10 single point of a slab in our DFT code, 3 runs (32 to 68 atoms): 31 to 112 s each on 16 vCPUs (AMD EPYC, Intel Xeon)."]}